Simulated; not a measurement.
{"formula": "Ca5Zn4In", "space_group": "P4/mmm", "property": "Bader charges", "method": {"name": "r²SCAN, with Bader's analysis of the density", "program": "our DFT code", "known_error": "In our tests on over 100 crystals, our DFT code's and VASP's mean charges of an element differed by 0.01 e in the median, and by about 0.3 e at most, in perchlorates, where our DFT code's match a calculation with all the electrons."}, "notes": ["A Bader charge is not an oxidation state: in a salt it's usually smaller, and in an alloy it also counts how the atoms share the space.", "Our own script averages the atoms' charges, and gives any maximum of the density on a bond between two like atoms of a non-metal or metalloid to those atoms.", "Electrons between the atoms, as in an electride, count as an atom's unless the density has a maximum there."], "structure": {"cell": {"a": 3.668, "c": 18.703}, "sites": [["Ca", "1a", 0, 0, 0], ["Ca", "2g", 0, 0, 0.1947], ["Ca", "2g", 0, 0, 0.3889], ["Zn", "2h", 0.5, 0.5, 0.0962], ["Zn", "2h", 0.5, 0.5, 0.2918], ["In", "1d", 0.5, 0.5, 0.5]], "relaxed_in": "r²SCAN", "starting_structure": "a calculated one from the Alexandria database"}, "values": {"mean_charges_e": {"Ca": 1.29, "Zn": -1.29, "In": -1.3}, "mean_basin_volumes_Å3": {"Ca": 15.5, "Zn": 33.5, "In": 40.3}}, "ground_state": {"method": "r²SCAN", "program": "our DFT code", "energy_above_hull_meV_per_atom": 46, "magnetic_order": "none"}, "run_times": {"this_property": ["Our DFT code, r²SCAN single point with Bader charges (10 atoms, 392 k-points): 27 s on 4 vCPUs (AMD EPYC)."]}}